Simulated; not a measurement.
{"formula": "Ga2S3", "space_group": "Cc", "property": "relaxed structure and ground state", "method": {"name": "r²SCAN0", "program": "dft", "in_general": "The crystal is relaxed with density functional theory in a plane-wave PAW code, using r²SCAN0, a hybrid of r²SCAN with a quarter of exact exchange, with spin. DFT starts from a learned potential's guess (PET-MAD or PET-OMat) where that lies near the starting structure, and from the starting structure too where the guess goes far. A few collinear magnetic orders are tried wherever a moment survives, and the relaxation keeps the starting symmetry unless such an order lowers it. All this is at 0 K, for perfectly ordered crystals, without zero-point energy, spin–orbit coupling, a Hubbard U or long-range dispersion forces. Here r²SCAN relaxes each crystal first and searches its magnetic orders. r²SCAN0 then relaxes it again on a coarser k-mesh, and its energy is corrected to the usual mesh by the change that r²SCAN shows between the two. In HSE06, where we tested it, that leaves an error of about 2 meV per atom in an insulator, and up to 20 in a metal. Where both functionals give a crystal no moments and a gap of over 0.15 eV, and r²SCAN shows that the coarser mesh displaces its structure, that is corrected in the same way."}, "values": {"volume_Å3_per_atom": 21.79, "density_g_per_cm3": 3.59, "formation_energy_eV_per_atom": -0.885, "band_gap_eV": 4.02, "least_direct_gap_eV": 4.02, "magnetic_order": "none"}, "structure": {"cell": {"a": 11.228, "b": 6.445, "c": 7.038, "beta": 121.15}, "sites": [["Ga", "4a", 0, 0.0666, 0], ["Ga", "4a", 0.1589, 0.4024, 0.4902], ["S", "4a", 0.0316, 0.412, 0.108], ["S", "4a", 0.2013, 0.0897, 0.6333], ["S", "4a", 0.3634, 0.4155, 0.1174]], "relaxed_in": "r²SCAN0", "starting_structure": "a measured one from the Crystallography Open Database", "before_relaxation": {"space_group": "Cc", "cell": {"a": 11.107, "b": 6.395, "c": 7.021, "beta": 121.17}, "sites": [["Ga", "4a", 0, 0.0679, 0], ["Ga", "4a", 0.1581, 0.4023, 0.4905], ["S", "4a", 0.0262, 0.416, 0.1072], ["S", "4a", 0.2053, 0.0861, 0.6318], ["S", "4a", 0.3625, 0.4075, 0.1157]]}}, "measured": ["Measured at 294 K: a = 11.107 Å, b = 6.395 Å, c = 7.021 Å and β = 121.17° (Zeitschrift für Kristallographie - New Crystal Structures 216, 327, 2001; COD 8101056). The relaxed volume is 2.1% larger. In the measured cell, the relaxed fractional coordinates put every atom within 0.06 Å of its measured place."], "notes_on_the_results": {"notes": ["Relaxed Ga₂S₃: space group Cc, 10 atoms in the primitive cell, 21.79 Å³ per atom, 3.59 g/cm³", "Neighbours: Ga1 has 4 S at 2.19 to 2.32 Å [GaS₄ tetrahedron, angles 103 to 116°]. Ga2 has 4 S at 2.19 to 2.32 Å [GaS₄ tetrahedron, angles 106 to 115°]. S1 has 3 Ga (1 at 2.30 and 2 at 2.32 Å). S2 has 2 Ga at 2.19 Å (107° apart). S3 has 3 Ga (1 at 2.30 and 2 at 2.31 Å). The shortest Ga–Ga distance is 3.53 Å.", "Formation energy: −0.885 eV per atom, from α-Ga (space group Cmce) and orthorhombic S₈ (space group Fddd).", "Magnetism: no moments.", "r²SCAN had relaxed the crystal to 21.97 Å³ per atom.", "Band gap (r²SCAN0): 4.02 eV, direct, at Γ. On this structure r²SCAN's gap is 2.40 eV, and direct."]}, "run_times": {"this_calculation": ["r²SCAN single point, 4 runs (10 atoms): from 12 s (48 k-points, spin-polarised) to 29 s (180 k-points) on 4 vCPUs, summing to 68 s.", "r²SCAN relaxation (10 atoms, 48 k-points, 5 steps): 12 s on 4 vCPUs (AMD EPYC).", "r²SCAN0 relaxation (10 atoms, 3×3×3 k-mesh, 5 steps): 23 s on 16 vCPUs (AMD EPYC).", "r²SCAN single point with band energies (10 atoms, 48 k-points, bands at 108 k-points): 8 s on 16 vCPUs (AMD EPYC).", "r²SCAN single point with band energies (10 atoms, 48 k-points, bands at 14 k-points): 16 s on 4 vCPUs (Intel Xeon).", "r²SCAN0 single point with band energies (10 atoms, 48 k-points, bands at 4 k-points): 68 s on 16 vCPUs (AMD EPYC).", "Together these used 33 vCPU-minutes."]}}